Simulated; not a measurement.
{"formula": "SrNiCoF6", "space_group": "P-31c", "property": "refractive index and optical absorption", "method": {"name": "r²SCAN+U by independent particles, moved to HSE06's gap, without excitons, local fields, phonons or spin–orbit coupling", "program": "dft", "known_error": "We have no test on magnets, and in our tests on 54 other crystals with direct gaps over 1.2 eV, it missed the refractive index measured below the gap by 3% on average."}, "notes": ["In a magnet one shift for all transitions is crude, and those within an ion's own shell, which colour many such crystals, are missing.", "The onsets share the error of HSE06's gap. In our tests on 44 magnetic insulators of 3d metals, HSE06 missed the measured gap, mostly an edge of absorption, by 0.7 eV on average, and was usually too wide.", "The remaining notes are on the crystal's structure and ground state.", "In our tests on five chlorides and bromides, the gap in r²SCAN with a U was up to 1.5 eV too narrow. We have tested no fluoride, whose gap may be several eV too narrow.", "r²SCAN+U can choose the wrong magnetic order, or give one to a crystal that really has none."], "caution": "The crystal's structure or ground state is in some doubt; see the notes after the results.", "values": {"refractive_index_at_long_wavelengths": 1.48, "electronic_permittivity": 2.18, "refractive_index_at_589_nm": 1.48, "refractive_index_at_589_nm_by_polarisation": {"across c": 1.49, "along c": 1.48}, "birefringence_at_long_wavelengths": 0.012, "birefringence_at_589_nm": 0.013, "abbe_number": 81, "onset_of_direct_absorption_at_1_per_μm_eV": 5.6, "onset_above_band_gap_eV": 0.4, "onset_of_direct_absorption_at_10_per_μm_eV": 8.35, "direct_absorption_at_589_nm_per_μm": 0, "efficiency_of_an_ideal_solar_cell_0.5_μm_thick_by_direct_absorption_percent": 0.0}, "structure": {"cell": {"a": 5.31, "c": 10.403}, "sites": [["Sr", "2b", 0, 0, 0], ["Ni", "2c", "1/3", "2/3", 0.25], ["Co", "2d", "2/3", "1/3", 0.25], ["F", "12i", 0.0049, 0.363, 0.1441]], "relaxed_in": "r²SCAN+U (U = 2.4 eV on Ni and 2.3 eV on Co)", "starting_structure": "a calculated one from the Alexandria database"}, "ground_state": {"method": "r²SCAN+U", "program": "dft", "energy_above_hull_meV_per_atom": 21, "magnetic_order": "ferromagnetic", "kind_of_order_is_decided_in_this_method": false}, "notes_on_the_results": {"notes": ["Every transition is moved up by 1.13 eV, which makes the least direct gap 5.20 eV, as in HSE06. That is also its band gap.", "The transition across r²SCAN+U's least direct gap, at M, is forbidden or nearly so: its Kane energy 2|p|²/m is under 0.01 eV. No transition at that point up to 3.0 eV higher has a mean Kane energy of 1 eV.", "Direct absorption that is under 1 per μm, but can still matter in a thick piece, begins at the least direct gap of 5.20 eV.", "The polarisations' onsets lie close together: their spread, from where one reaches 1 per μm to where all do, is 0.01 eV.", "Up to 12 eV, the mean ε₂, smoothed by 0.1 eV, has peaks of 1.7 at 9.8 eV and 1.3 at 11.1 eV.", "The remaining notes are on the crystal's structure and ground state.", "The magnetic order is undecided, since the lowest states are too close to rank with confidence."]}, "run_times": {"this_property": ["HSE06 single point with band energies (18 atoms, 32 k-points, bands at 3 k-points, spin-polarised): 59 s on 16 vCPUs (AMD EPYC).", "r²SCAN+U single point with independent-particle optics (18 atoms, 196 k-points, 177 bands, k·p interpolation between the k-points, spin-polarised): 57 s on 16 vCPUs (AMD EPYC).", "r²SCAN+U single point with independent-particle optics (18 atoms, 196 k-points, 1 k-point for the optics, 62 empty bands, spin-polarised): 33 s on 16 vCPUs (AMD EPYC).", "Together these used 40 vCPU-minutes."]}}